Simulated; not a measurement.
{"formula": "Ir2TaAl", "space_group": "P4/mmm", "property": "relaxed structure and formation energy", "method": {"name": "r²SCAN", "program": "our DFT code", "known_error": "On alloys and other crystals with few anions or none in our tests, it missed measured formation enthalpies by 0.05 eV per atom and volumes by 1.5% on average. Its competing phases and elements may have used any of our builds. Put on one zero, their energies agreed within 0.13 meV per atom in nine of ten, but about one magnetic run in fifty ended in another state."}, "notes": ["A learned potential took the relaxation's first steps, and DFT finished it. No distortion of lower symmetry was looked for, except any that an order of spins or orbitals brings, so the crystal may be unstable against one.", "The values with spin–orbit coupling rest on a further run, with no atom moved. All the others leave it out. In our tests on six compounds, our DFT code and VASP differed by 0.01 eV per atom on average in the coupling's effect on the formation energy.", "The hull is built from a list of measured and predicted phases of these elements, in the same method. Most of those were relaxed by a learned potential and then loosely by DFT, which in a few left the potential's cell as it was.", "In our tests the cohesive energies of 22 transition metals missed by 0.4 eV per atom on average, and a compound carries its elements' errors in proportion.", "The states at the Fermi level are averaged over about 0.1 eV.", "The formation energy is relative to fcc Ir, bcc Ta and fcc Al."], "structure": {"cell": {"a": 2.895, "c": 6.976}, "sites": [["Ir", "2g", 0, 0, 0.2728], ["Ta", "1c", 0.5, 0.5, 0], ["Al", "1d", 0.5, 0.5, 0.5]], "relaxed_in": "r²SCAN", "before_relaxation": {"source": "a calculated one from the Alexandria database", "space_group": "P4/mmm", "cell": {"a": 2.92, "c": 7.001}, "sites": [["Ir", "2g", 0, 0, 0.2727], ["Ta", "1c", 0.5, 0.5, 0], ["Al", "1d", 0.5, 0.5, 0.5]]}}, "values": {"formation_energy_eV_per_atom": -0.902, "energy_above_hull_meV_per_atom": 0, "cohesive_energy_eV_per_atom": 7.35, "band_gap_eV": 0.0, "states_at_fermi_level_per_eV_per_atom": 0.38, "unenhanced_sommerfeld_coefficient_mJ_per_K2_per_mol_of_atoms": 0.91, "density_g_per_cm3": 16.83, "volume_Å3_per_atom": 14.61, "magnetic_order": "none", "formation_energy_with_spin_orbit_eV_per_atom": -0.887, "band_gap_with_spin_orbit_eV": 0.0, "states_at_fermi_level_with_spin_orbit_per_eV_per_atom": 0.39, "dimensions_of_bonding": 3, "is_polar": false, "nearest_neighbours_Å": {"Ir–Al": 2.59, "Ir–Ta": 2.8}, "neighbours": {"Ir": "4 Al at 2.59 Å, 4 Ta at 2.80 Å and 4 Ir at 2.89 Å", "Ta": "8 Ir at 2.80 Å and 4 Ta at 2.89 Å [cuboctahedron]", "Al": "8 Ir at 2.59 Å and 4 Al at 2.89 Å [distorted cuboctahedron]"}, "shortest_distances_of_other_pairs_Å": {"Ta–Al": 3.49}, "lowest_mixture_of_other_formulas": [{"formula": "TaIr3Al2", "space_group": "P4/mmm", "share_of_atoms": 0.6, "formation_energy_eV_per_atom": -0.958, "structure_is_from": "Alexandria"}, {"formula": "Ta3Ir4Al", "space_group": "P4/mmm", "share_of_atoms": 0.4, "formation_energy_eV_per_atom": -0.771, "structure_is_from": "Alexandria"}], "energy_above_that_mixture_meV_per_atom": -18}, "notes_on_the_results": {"notes": ["Learned potentials relaxed some other structures of this formula and put them higher, and DFT didn't calculate them. The nearest is in space group Fm-3m, and is estimated to lie about 230 meV per atom higher.", "The relaxed crystal is itself among the listed phases, one from Alexandria.", "No lower state came from starting with parallel or opposed spins."]}, "run_times": {"relaxation_and_ground_state": ["The learned potential PET-MAD, first guess at the structure, which DFT may not use (4 atoms): 14 s on 4 vCPUs (AMD EPYC).", "Our DFT code, r²SCAN single point, 9 runs: from 7 s (4 atoms, 576 k-points, spin-polarised, light settings) to 13 s (8 atoms, 288 k-points, spin-polarised, light settings) on 4 vCPUs (AMD EPYC), summing to 79 s.", "Our DFT code, r²SCAN relaxation (4 atoms, 648 k-points, 5 steps): 8 s on 4 vCPUs (AMD EPYC).", "Our DFT code, r²SCAN relaxation (4 atoms, 3,584 k-points, 5 steps): 11 s on 16 vCPUs (AMD EPYC).", "Our DFT code, r²SCAN single point with band energies (4 atoms, 726 k-points, bands at 333 k-points): 9 s on 4 vCPUs (AMD EPYC).", "Our DFT code, r²SCAN single point with density of states (4 atoms, 2,744 k-points): 13 s on 4 vCPUs (AMD EPYC).", "Our DFT code, r²SCAN+SOC single point with density of states (4 atoms, 2,744 k-points): 14 s on 16 vCPUs (AMD EPYC).", "Together these used 15 vCPU-minutes."]}}